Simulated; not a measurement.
{"formula": "Sr4Mo3O10", "space_group": "Immm", "property": "altermagnetism and spin splitting", "method": {"name": "r²SCAN+U (U = 2.7 eV on Mo)", "program": "dft", "known_error": "Its classing of a given order agreed with a second analysis for all 137 antiferromagnets in our tests, so it is as sure as the calculated order and structure."}, "notes": ["These values belong to the calculated collinear order, which may well not be the real one, and another order would have others.", "In the calculated order, spins are parallel out to 3.90 Å, and opposed in all of the Mo1–Mo1 pairs at 4.05 Å and in all of the Mo2–Mo2 pairs at 4.05 Å. An element's sites are numbered as they come in the structure. The real crystal's pattern can be another.", "The remaining notes are on the crystal's structure and ground state.", "r²SCAN+U can choose the wrong magnetic order, or give one to a crystal that really has none.", "With a U, an order of the d orbitals can distort a crystal far more than it really does."], "caution": "The crystal's structure or ground state is in some doubt; see the notes after the results.", "structure": {"cell": {"a": 3.901, "b": 4.053, "c": 28.985}, "sites": [["Sr", "4i", 0, 0, 0.2955], ["Sr", "4i", 0, 0, 0.4299], ["Mo", "2a", 0, 0, 0], ["Mo", "4i", 0, 0, 0.1411], ["O", "2b", 0, 0.5, 0.5], ["O", "2d", 0.5, 0, 0.5], ["O", "4i", 0, 0, 0.0701], ["O", "4i", 0, 0, 0.2121], ["O", "4j", 0.5, 0, 0.1403], ["O", "4j", 0.5, 0, 0.3598]], "relaxed_in": "r²SCAN+U (U = 2.7 eV on Mo)", "starting_structure": "a calculated one from the Alexandria database"}, "values": {"is_altermagnet": false, "largest_spin_moment_within_a_sphere_μB": 1.03}, "ground_state": {"method": "r²SCAN+U", "program": "dft", "energy_above_hull_meV_per_atom": 26, "magnetic_order": "antiferromagnetic", "kind_of_order_is_decided_in_this_method": false}, "notes_on_the_results": {"notes": ["It isn't an altermagnet, since a translation takes one spin's atoms to the other's, which makes the two spins' bands the same at every k-point. None of the orders that were searched is one.", "The remaining notes are on the crystal's structure and ground state.", "The crystal's relaxation began in space group I4/mmm with 17 atoms in the primitive cell, and didn't keep that symmetry.", "The crystal lies 26 meV per atom above another structure of this formula, one built by analogy with a form of Sr₄Zr₃O₁₀, in space group Pbca.", "The magnetic order is in doubt, since the runs that ranked the orders may have filled the orbitals differently.", "The crystal comes out as a metal with its U, which suits insulators: a U favours moments, and an order of charges or orbitals that would open a gap can be missed."]}}